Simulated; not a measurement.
{"property": "formation energy and charge levels of a defect in a 2D semiconductor or insulator", "host": "monolayer SnSe (puckered)", "formula": "SnSe", "defect": "Mg on a site of Sn", "symbol": "Mg_Sn", "series": ["Atoms on a site of Sn, in monolayer SnSe, with what is put in changing", "Monolayers with Mg on the site of a cation, with the host changing"], "method": "Plane-wave PAW DFT in our DFT code, on a free-standing monolayer that repeats only in its plane, with no symmetry and no vibrations. r²SCAN+rVV10 made 78 rough relaxations in a cell of 48 sites at one k-point, from different sites, remade bonds, random moves and net spins, and from the lowest neutral shapes among 120 relaxations in a learned potential. The search had no starts from the learned potential PET-MAD. In 3,051 other cases its starts gave a neutral form over 0.1 eV (4% of a typical gap) below the other first starts' in 1.0%, and such a form of another defect in 2.4%. That test covered only neutral states. r²SCAN+rVV10 relaxed the lowest few at each charge in the main cell of 100 sites at Γ, and HSE06, which has no dispersion here, relaxed the lowest few of those, and each charge's shape at the next. r²SCAN+rVV10 also tried HSE06's lowest. rev-vdW-DF2 relaxed only r²SCAN+rVV10's lowest, or failing that HSE06's. Each of these three functionals has its own lattice, which is held. Forces were brought under 0.025 eV/Å. The charges from −2 to +2 were tried. The screened hybrid is a single point on HSE06's structure. It is r²SCAN with a share of exact exchange that follows the sheet's calculated screening, from 7% at short range to 100% at long range. Spin–orbit coupling is only in the values that name it, which are single points with any moment along the normal. Each listed charge's lowest state in the main cell was tested by our DFT code's search for lower electronic states. A charged cell is corrected to a lone defect by our own form of the dielectric-slab correction (after Komsa and others, Phys. Rev. X 4, 031044), with r²SCAN+rVV10's static polarisabilities and the far atoms' potentials.", "lab_check_and_known_error": "This kind missed its lab check for levels, sites and ionisation energies, and passed it for the type of doping. The levels were measured by tunnelling in Mo and W dichalcogenides on substrates, while these sheets are free, and are themselves uncertain by 0.1 to 0.35 eV. With spin–orbit shifts added, HSE06's one-electron levels missed 21 measured depths by 0.30 eV on average (14% of the gap, against a mark of 10%), mostly by being shallower, and ordered 87% of clearly different pairs rightly. Its charge transition levels missed 12 by 0.29 eV (15%), the screened hybrid's by 0.27 (14%), and both ordered only 55% rightly. HSE06 had the measured type of doping in 24 of 26 cases, and the site, shape or spin in 10 of 14, some of them measured on thicker crystals, and two hosts' ionisation energies missed by 3% on average. Before doubtful measurements were set aside those were 25 of 29, 10 of 15 and, for three hosts, 6%. No formation energy was checked against a measurement. In r²SCAN+rVV10, and mostly in Mo and W dichalcogenides, a cell about twice as large moved formation energies and levels by 0.02 eV on average (under 1% of the mean energy or gap), though a shallow carrier's can move by 0.2. In that functional VASP repeated 49 formation energies to 0.02 eV on average (0.7% of their mean size), and 99 levels to under 0.01 eV (0.3% of the gap). In 59 cases from across this kind, a search with three times the starts found an HSE06 state that was over 0.1 eV lower (4% of a typical gap) at 10 of 195 charges, by up to 0.85 eV, though at none in a Mo or W dichalcogenide.", "definitions": "A defect counts as named while its guests stay near their sites and no other atom leaves its own by most of a bond. Other defects of the same atoms, such as swaps, weren't searched in full. Charge transition levels are thermodynamic, between the lowest shapes and spins found at each charge, and include the weakly screened energy of charging a sheet in vacuum. Of the band gaps, only the screened hybrid's and G₀W₀'s have that energy too, so a level just beyond another method's edge (a negative depth) can be inside a free sheet's gap. The screened hybrid's depths can be a few tenths of an eV too large, as its gap is mostly wider than G₀W₀'s and lacks spin–orbit coupling. A substrate or a dielectric would narrow the gap, and make donors and acceptors shallower. A carrier spreads over the cell if its mean weight on the outer half of the atoms is over 60% of that on all. A charge that is only such a carrier isn't counted, and a method that doesn't hold a charge has no value for its levels. A defect that is positive at mid-gap acts as a donor, and one that is negative as an acceptor, while a neutral one may still be a deep trap. There two charges are given where a level lies within 0.1 eV, and a neutral defect's spread carrier counts as given up. The screening length is 2π times the in-plane polarisability. One-electron levels are Kohn–Sham eigenvalues above that method's valence band, aligned by the far atoms with no charge correction. They're among the ten bands on either side of the last filled one, less those that spread over the cell. Without spin or spin–orbit coupling each holds two electrons. HSE06's solid reservoirs have r²SCAN+rVV10's cells, which are scaled to its own minimum unless they hold layers, chains or molecules. In a limit that is rich in one of the host's elements, the monolayer sets the other's, and no further compound is considered. A method in which the monolayer is unstable against its elements has no such limits. Heights count from the bent sheet, and nearest atoms are in Å from the defect's middle, with z along the normal. Moments are Hirshfeld's. A small v is a vacancy.", "notes": ["Mg_Sn(+2) fits the model of its charge poorly, so its correction is less sure.", "At the charge +1, HSE06 didn't hold a further hole at the defect.", "In the screened hybrid the charge +2 is stable over less than 0.15 eV, which is within the method's error.", "In the screened hybrid the charge -2 is stable over less than 0.15 eV, which is within the method's error."], "host_values": {"lattice_constants_Å": {"HSE06": [4.196, 4.51], "r²SCAN+rVV10": [4.168, 4.492], "rev-vdW-DF2": [4.267, 4.393]}, "bonds_in_HSE06_Å": {"Sn–Se": [2.69, 2.82]}, "band_gap_eV": {"HSE06": 1.6, "screened hybrid": 2.19, "r²SCAN+rVV10": 1.39, "rev-vdW-DF2": 1.01, "r²SCAN+rVV10 with spin–orbit coupling": 1.3, "G₀W₀ from r²SCAN, on HSE06's structure": 2.22}, "valence_band_from_the_vacuum_eV": {"HSE06": -4.77, "screened hybrid": -5.08, "r²SCAN+rVV10": -4.65, "rev-vdW-DF2": -4.53, "r²SCAN+rVV10 with spin–orbit coupling": -4.64}, "static_screening_length_in_r²SCAN+rVV10_Å": 116.7, "carriers_trapped_by_the_perfect_sheet": {"about": "In the same cells and methods, the sheet with no defect was searched for a pair of holes or of electrons that traps itself, from joined atoms and broken bonds, and in HSE06 for a single carrier, from a few distortions. A positive depth means that they are lower trapped than in the band, and a negative one that the state is metastable. No barrier to trapping was calculated, and none of this was checked against a measurement.", "states": [{"carriers": "two electrons", "structure_in_HSE06": "Of the host's atoms, these have drawn together: Se–Sn from 3.37 to 2.87 Å, Se–Sn from 3.37 to 2.95 Å and Sn–Sn from 4.20 to 3.13 Å. Of the host's atoms, these have drawn apart: Se–Sn from 2.82 to 3.43 Å (×2). The sheet bends by 0.4 Å across the cell.", "transition": "(0/-2)", "below_the_conduction_band_eV": {"HSE06": -0.22, "screened hybrid": 0.1, "r²SCAN+rVV10": -0.31}}]}, "formation_energy_eV_per_formula_unit": {"HSE06": -0.79, "r²SCAN+rVV10": -0.65, "rev-vdW-DF2": -0.69}}, "formation_energy_when_neutral_eV": {"from hcp Mg and α-Sn": {"HSE06": -1.45, "r²SCAN+rVV10": -1.52, "rev-vdW-DF2": -1.33}, "on the two limits": "They are lower bounds, since a guest's own compounds with the host's elements may form first, which can raise them by several eV.", "Sn-rich, with Mg from hcp Mg": {"HSE06": -1.45, "r²SCAN+rVV10": -1.52, "rev-vdW-DF2": -1.33}, "Se-rich, with Mg from hcp Mg": {"HSE06": -2.24, "r²SCAN+rVV10": -2.18, "rev-vdW-DF2": -2.02}}, "charge_with_the_Fermi_level_at_mid_gap": {"HSE06": "0", "screened hybrid": "0", "r²SCAN+rVV10": "0", "rev-vdW-DF2": "0"}, "charges_stable_within_the_gap": {"HSE06": [0], "screened hybrid": [2, 0, -2]}, "charge_transition_levels": [{"transition": "(+2/0)", "caution": "Some of these results are doubtful; see the notes after them.", "from_the_vacuum_eV": {"HSE06": -4.93, "screened hybrid": -4.99, "r²SCAN+rVV10": -5.0, "r²SCAN+rVV10 with spin–orbit coupling": -5.0}, "above_the_valence_band_eV": {"HSE06": -0.16, "screened hybrid": 0.09, "r²SCAN+rVV10": -0.35, "r²SCAN+rVV10 with spin–orbit coupling": -0.36}, "below_the_conduction_band_eV": {"HSE06": 1.76, "screened hybrid": 2.1, "r²SCAN+rVV10": 1.73, "r²SCAN+rVV10 with spin–orbit coupling": 1.66}, "notes_on_the_results": {"caution": ["At the charge +2 the carrier is lower when spread over the cell in r²SCAN+rVV10, where a higher state that holds it is counted. In the screened hybrid the two carriers come together (negative U), as no stable state was found at the charge +1."]}}, {"transition": "(0/-1)", "caution": "Some of these results are doubtful; see the notes after them.", "from_the_vacuum_eV": {"HSE06": -3.1, "screened hybrid": -3.17, "r²SCAN+rVV10": -3.12, "r²SCAN+rVV10 with spin–orbit coupling": -3.14}, "above_the_valence_band_eV": {"HSE06": 1.67, "screened hybrid": 1.91, "r²SCAN+rVV10": 1.53, "r²SCAN+rVV10 with spin–orbit coupling": 1.5}, "below_the_conduction_band_eV": {"HSE06": -0.07, "screened hybrid": 0.28, "r²SCAN+rVV10": -0.14, "r²SCAN+rVV10 with spin–orbit coupling": -0.2}, "notes_on_the_results": {"caution": ["In HSE06 and the screened hybrid the perfect sheet's own level for trapped electrons is deeper than this one or within 0.2 eV of it, so in this step the defect holds them little better, if at all. In HSE06 the charge -1 is never the lowest (negative U)."]}}, {"transition": "(-1/-2)", "caution": "Some of these results are doubtful; see the notes after them.", "from_the_vacuum_eV": {"HSE06": -3.15, "screened hybrid": -3.17, "r²SCAN+rVV10": -3.12, "r²SCAN+rVV10 with spin–orbit coupling": -3.15}, "above_the_valence_band_eV": {"HSE06": 1.63, "screened hybrid": 1.91, "r²SCAN+rVV10": 1.53, "r²SCAN+rVV10 with spin–orbit coupling": 1.5}, "below_the_conduction_band_eV": {"HSE06": -0.03, "screened hybrid": 0.28, "r²SCAN+rVV10": -0.14, "r²SCAN+rVV10 with spin–orbit coupling": -0.2}, "notes_on_the_results": {"caution": ["In HSE06 and the screened hybrid the perfect sheet's own level for trapped electrons is deeper than this one or within 0.2 eV of it, so in this step the defect holds them little better, if at all. In HSE06 the charge -1 is never the lowest (negative U)."]}}, {"transition": "(0/-2)", "from_the_vacuum_eV": {"HSE06": -3.12, "screened hybrid": -3.17, "r²SCAN+rVV10": -3.12, "rev-vdW-DF2": -3.16, "r²SCAN+rVV10 with spin–orbit coupling": -3.15}, "above_the_valence_band_eV": {"HSE06": 1.65, "screened hybrid": 1.91, "r²SCAN+rVV10": 1.53, "rev-vdW-DF2": 1.37, "r²SCAN+rVV10 with spin–orbit coupling": 1.5}, "below_the_conduction_band_eV": {"HSE06": -0.05, "screened hybrid": 0.28, "r²SCAN+rVV10": -0.14, "rev-vdW-DF2": -0.36, "r²SCAN+rVV10 with spin–orbit coupling": -0.2}, "notes_on_the_results": {"caution": ["In HSE06 and the screened hybrid the perfect sheet's own level for trapped electrons is deeper than this one or within 0.2 eV of it, so in this step the defect holds them little better, if at all."]}}], "agreement_of_the_methods": "HSE06, r²SCAN+rVV10 and rev-vdW-DF2 agree on the sign of the formation energy from the elements, and span 0.19 eV, or 12% of the largest. HSE06, screened hybrid, r²SCAN+rVV10 and rev-vdW-DF2 agree on its charge at mid-gap. From the vacuum, the 3 functionals' (+2/0) levels span 0.07 eV, or 4% of HSE06's gap. From the vacuum, the 3 functionals' (0/-1) levels span 0.07 eV, or 4% of HSE06's gap. From the vacuum, the 3 functionals' (-1/-2) levels span 0.05 eV, or 3% of HSE06's gap. From the vacuum, the 4 functionals' (0/-2) levels span 0.05 eV, or 3% of HSE06's gap.", "states": [{"charge": 2, "method": "HSE06", "net_spin_μB": 0, "structure": "One Se lies 0.61 Å outwards and 0.89 Å sideways from a site of Se, with 2 Sn at 2.56 and 2.90 Å and 1 Mg at 2.69 Å. From it, that site's other neighbours are 1 Sn at 3.99 Å. One Mg lies 0.68 Å inwards and 0.16 Å sideways from a site of Sn, with 4 Se at 2.66, 2.69 (×2) and 2.73 Å. Those two sites are 2.70 Å apart. Of the host's atoms, these have drawn together: Se–Sn from 3.37 to 2.84 Å and Se–Sn from 3.37 to 2.93 Å. Of the host's atoms, these have drawn apart: Se–Sn from 2.82 to 3.62 Å. The sheet bends by 0.2 Å across the cell.", "Bader_charges_e": ["Se -0.94", "Mg +1.64"], "one_electron_levels_in_the_gap_eV": {"HSE06": ["1.27: empty, 55% on Se, 44% on Sn"], "r²SCAN+rVV10 with spin–orbit coupling": ["0.76 (×2): empty"]}, "charge_correction_eV": 1.66, "nearest_atoms": ["Se 0.36 -0.19 -1.78", "Mg -0.36 0.19 0.79", "Se 1.61 -1.48 1.68", "Sn 1.54 -2.21 -0.74", "Se -2.30 -1.63 1.15", "Se -2.01 2.26 1.05", "Sn 1.97 2.21 -1.58", "Sn -2.61 2.47 -1.56", "Se 1.75 2.52 1.10", "Sn -2.49 -2.11 -1.47", "Se 4.01 0.45 -1.13", "Se -0.31 -3.99 -1.13", "Sn -4.45 0.11 1.42"], "next_states_found": [{"higher_by_eV": {"HSE06": 0.13}, "net_spin_μB": 0, "structure": "One Mg lies 0.54 Å inwards and 0.37 Å sideways from a site of Sn, with 5 Se at 2.56, 2.65, 2.78, 2.86 and 2.88 Å. Of the host's atoms, these have drawn together: Se–Sn from 3.37 to 2.58 Å and Se–Sn from 3.37 to 2.85 Å. Of the host's atoms, these have drawn apart: Se–Sn from 2.82 to 4.01 Å. The sheet bends by 0.5 Å across the cell."}]}, {"charge": 0, "method": "HSE06", "net_spin_μB": 0, "structure": "One Mg lies 0.58 Å inwards and 0.17 Å sideways from a site of Sn, with 5 Se at 2.56, 2.68 (×2) and 2.96 (×2) Å. The sheet bends by 0.3 Å across the cell.", "Bader_charges_e": ["Mg +1.64"], "one_electron_levels_in_the_gap_eV": {"HSE06": [], "r²SCAN+rVV10 with spin–orbit coupling": []}, "nearest_atoms": ["Mg 0.00 0.00 0.62", "Se -1.93 -1.80 1.08", "Se 1.92 -1.80 1.08", "Se 0.00 0.23 -1.93", "Se 1.92 2.23 0.95", "Se -1.93 2.23 0.95", "Sn 2.10 2.05 -1.75", "Sn -2.10 2.05 -1.75", "Sn 2.07 -2.38 -1.54", "Sn -2.08 -2.38 -1.54", "Sn -4.13 -0.13 1.26", "Sn 4.13 -0.14 1.27"]}, {"charge": -1, "method": "HSE06", "net_spin_μB": 1, "structure": "One Se lies 0.53 Å outwards and 1.07 Å sideways from a site of Se, with 1 Mg at 2.57 Å and 2 Sn at 2.74 and 2.79 Å. From it, that site's other neighbours are 1 Sn at 3.66 Å. One Mg lies 0.51 Å inwards and 0.19 Å sideways from a site of Sn, with 4 Se at 2.57 (×2), 2.62 and 2.67 Å. Around a taken site of Se, Sn–Sn has closed from 4.20 to 3.24 Å. Those two sites are 3.36 Å apart.", "largest_moments_μB": ["Sn 0.38", "Sn 0.20", "Se 0.05"], "Bader_charges_e": ["Se -1.11", "Mg +1.63"], "one_electron_levels_in_the_gap_eV": {"HSE06": ["0.70: up, filled, 65% on Sn, 34% on Se", "1.46: down, empty, 69% on Sn, 30% on Se"], "r²SCAN+rVV10 with spin–orbit coupling": ["0.65: filled", "1.21: empty"]}, "charge_correction_eV": 0.46, "nearest_atoms": ["Se -0.68 1.00 1.79", "Mg 0.68 -1.00 0.94", "Sn -1.40 1.45 -0.81", "Sn -3.25 3.47 0.93", "Se 0.79 -0.54 -1.58", "Se 2.74 -2.57 1.30", "Se -1.34 -2.73 1.25", "Sn 0.82 3.34 1.63", "Sn -3.42 -0.91 1.56", "Se 2.95 1.69 1.16", "Sn 2.74 -2.92 -1.38", "Se 0.66 3.90 -1.04", "Sn -1.39 -3.07 -1.42", "Se -3.44 -0.49 -1.09", "Sn 2.81 1.32 -1.54", "Se -5.52 1.88 1.14"]}, {"charge": -2, "method": "HSE06", "net_spin_μB": 0, "structure": "One Se lies 0.57 Å outwards and 1.18 Å sideways from a site of Se, with 1 Mg at 2.55 Å and 2 Sn at 2.76 and 2.79 Å. From it, that site's other neighbours are 1 Sn at 3.75 Å. One Mg lies 0.55 Å inwards and 0.21 Å sideways from a site of Sn, with 4 Se at 2.55, 2.57, 2.63 and 2.69 Å. Those two sites are 3.38 Å apart. Of the host's atoms, these have drawn together: Se–Sn from 3.37 to 2.80 Å and Sn–Sn from 4.20 to 3.02 Å. Of the host's atoms, these have drawn apart: Se–Sn from 2.82 to 3.57 Å.", "Bader_charges_e": ["Se -1.12", "Mg +1.62"], "one_electron_levels_in_the_gap_eV": {"HSE06": ["0.86: filled, 72% on Sn, 27% on Se"], "r²SCAN+rVV10 with spin–orbit coupling": ["0.83 (×2): filled"]}, "charge_correction_eV": 1.83, "nearest_atoms": ["Se -0.19 0.35 1.81", "Mg 1.14 -1.59 0.83", "Sn -1.16 1.02 -0.71", "Sn -2.86 2.85 0.99", "Se 1.35 -1.31 -1.71", "Se 3.20 -3.18 1.19", "Sn 1.23 2.70 1.59", "Se -0.90 -3.30 1.19", "Sn -2.96 -1.45 1.52", "Se 3.37 1.08 1.07", "Sn 3.14 -3.45 -1.51", "Se 1.05 3.32 -1.07", "Sn -0.97 -3.63 -1.48", "Se -3.05 -1.09 -1.12", "Sn 3.23 0.68 -1.62"], "next_states_found": [{"higher_by_eV": {"HSE06": 0.2}, "net_spin_μB": 0, "structure": "One Sn lies 1.10 Å sideways from a site of Sn, with 2 Se at 2.77 and 2.90 Å and 2 Sn at 3.14 and 3.29 Å. From it, that site's other neighbours are 1 Se at 3.21 Å. One Se lies 1.22 Å beyond the sheet's outer plane of atoms, with 1 Mg at 2.54 Å and 2 Sn at 2.74 and 2.77 Å. One Mg lies 0.34 Å inwards and 0.20 Å sideways from a site of Sn, with 4 Se at 2.54, 2.58, 2.63 and 2.70 Å. A site of Se is empty, and around it Sn–Sn is 3.45 Å, against 4.20 Å in the perfect sheet. Of the host's atoms, these have drawn apart: Se–Sn from 2.82 to 3.50 Å. The sheet bends by 0.3 Å across the cell."}]}], "run_times": ["r²SCAN+rVV10 single point in our DFT code (48 atoms): 23 s on 4 vCPUs (AMD EPYC).", "r²SCAN+rVV10 rough relaxations of the search, up to eight in turn, in our DFT code, 18 runs (48 atoms): 71 to 1,499 s each on 4 vCPUs (AMD EPYC 9755).", "relaxations with a learned potential, and not DFT (48 atoms): 5 s on one shared H100.", "r²SCAN+rVV10 single point in our DFT code, 6 runs (100 atoms): 43 to 182 s each on 16 vCPUs (AMD EPYC, AMD EPYC 9755).", "r²SCAN+rVV10 relaxation in our DFT code, 9 runs (100 atoms): 178 to 527 s each on 16 vCPUs (AMD EPYC 9755, Intel Xeon 6975P-C).", "HSE06 single point in our DFT code (100 atoms): 12 s on one H200.", "HSE06 relaxation in our DFT code, 13 runs (100 atoms): 16 to 40 s each on one H100.", "HSE06 search for a lower electronic state in our DFT code, 4 runs (100 atoms): 35 to 46 s each on one H100.", "r²SCAN+rVV10 search for a lower electronic state in our DFT code, 4 runs (100 atoms): 277 to 458 s each on 16 vCPUs (AMD EPYC 9755).", "screened hybrid single point in our DFT code (100 atoms): 36 s on one H200.", "screened hybrid single point with a search for a lower electronic state in our DFT code, 4 runs (100 atoms): 47 to 106 s each on one H100.", "rev-vdW-DF2 single point in our DFT code (100 atoms): 33 s on 16 vCPUs (AMD EPYC).", "rev-vdW-DF2 relaxation with a search for a lower electronic state in our DFT code, 4 runs (100 atoms): 247 to 814 s each on 16 vCPUs (AMD EPYC 9755, Intel Xeon Platinum 8259CL).", "r²SCAN+rVV10 spin–orbit single point in our DFT code (100 atoms): 15 s on one H200.", "r²SCAN+rVV10 spin–orbit single point with a search for a lower electronic state in our DFT code, 4 runs (100 atoms): 18 to 40 s each on one H100."]}